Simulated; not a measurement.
{"formula": "Sc2Al3Ge", "space_group": "R-3m", "property": "optical response and colour of a metal", "method": {"name": "r²SCAN", "program": "dft", "known_error": "In our tests on 21 metals, its reflectance near 633 nm missed the measured one by 4 percentage points in the median, but by 19 to 28 in copper, TiN and AuAl₂, and in an earlier test by 38 in VN."}, "notes": ["The spectrum is that of independent particles, without local fields or spin–orbit coupling. The free electrons' damping isn't calculated, but taken as 0.1 eV. The transitions between bands are smeared by 0.1 eV, and their lifetimes, which would smooth peaks and dips, are left out.", "A reflectance is a flat surface's at normal incidence, and the colour is that of its mirror reflection in daylight. They and ε are means over polarisations. The film is free-standing and has that mean ε, and the sunlight is AM1.5G. The sphere is far smaller than the wavelength, and a value for a range is a mean over photon energy.", "The lowest plasmon is taken as the first energy at which ε₁ rises through zero with an ε₂ under 2, or under 5 if that zero is sharp. The strongest peak of energy loss can lie far higher. Over 8 eV ε₁ often grazes zero, so the plasmon can be many eV wide, and another zero could have counted. Its energy hasn't been tested against measurement."], "values": {"unscreened_plasma_energy_of_free_electrons_eV": 3.22, "least_unscreened_plasma_energy_over_polarisations_eV": 3.04, "polarisation_of_plasmon_and_onset": "none, as they are those of the mean ε", "lowest_plasmon_eV": 15.67, "interband_onset_eV": null, "reflectance_percent": {"450 nm": 60, "550 nm": 63, "633 nm": 61, "650 nm": 61}, "permittivity_at_633_nm": {"ε1": 2.9, "ε2": 35}, "interband_ε2": {"0.5 eV": 45, "0.75 eV": 36, "1 eV": 36, "1.25 eV": 35, "1.5 eV": 38, "2 eV": 35, "3 eV": 17, "5 eV": 11}, "colour_CIELAB": {"L*": 83, "a*": 0, "b*": 2, "C*": 2}, "sunlight_absorbed_by_an_opaque_piece_percent": 40, "daylight_through_a_10_nm_film_percent": 14, "width_of_hyperbolic_range_eV": 0.0, "absorption_of_a_small_sphere_in_water_um2_per_um3": {"400 to 700 nm": 11, "700 to 1350 nm": 3.2}, "mean_interband_ε2_from_800_to_2500_nm": 37}, "structure": {"cell": {"a": 5.31, "c": 12.982}, "sites": [["Sc", "6c", 0, 0, 0.3775], ["Al", "9d", 0.5, 0, 0.5], ["Ge", "3a", 0, 0, 0]], "relaxed_in": "r²SCAN", "starting_structure": "a calculated one from the Alexandria database"}, "ground_state": {"method": "r²SCAN", "program": "dft", "energy_above_hull_meV_per_atom": 96, "magnetic_order": "none"}, "notes_on_the_results": {"notes": ["The free electrons' plasma energy is 3.22 eV (3.3 across c and 3.0 along c). The mean ε₁ first rises through zero at 0.54 eV, but with an ε₂ of 48 that is too damped to count as a plasmon. The lowest zero that is sharp, or has little loss, is the plasmon at 15.67 eV.", "The mean ε₂ of the transitions between bands is already over 1 at 0.3 eV, the lowest energy that is looked at, so no onset is given. A clear window, in which it stays under 1 just above the plasmon, is looked for only where the plasmon lies under 5 eV.", "The absorption of a small sphere of it in water has no strong, clear peak between 0.5 and 5 eV, but rises to 47 μm² per μm³ by 5 eV. The sphere's plasmon needs ε₁ near −3.5 and a small ε₂.", "From 0.45 eV to 0.59 eV, ε₁ is negative for one polarisation and positive for another, and that is the widest of several such stretches. But to count as hyperbolic it has to be larger in size than ε₂ in both, and no such range is 0.05 eV wide. Within that stretch it comes nearest at 0.52 eV, where ε is −6.6 + 49i across c and 7.9 + 53i along c."]}, "run_times": {"this_property": ["r²SCAN single point with independent-particle optics (6 atoms, 8×8×8 k-mesh, 66 bands, k·p interpolation between the k-points): 35 s on 4 vCPUs (AMD EPYC)."]}}